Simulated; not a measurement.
{"formula": "WCo3Ni4", "space_group": "I4/mmm", "property": "plasma frequency and Fermi velocity", "method": {"name": "r²SCAN", "program": "The DFT code and BoltzTraP2 26.3.1", "known_error": "In our tests on 28 metals, its plasma frequencies missed the measured ones by 13% in the median and were mostly too high, most of all in the magnets Fe and FeSn, at 1.7 and 2.6 times the measured."}, "notes": ["BoltzTraP2 interpolated the bands from 1380 irreducible k-points. The sums over the Fermi surface are at 300 K, without spin–orbit coupling. The plasma frequency is Drude's, unscreened. All electrons are taken to have one mean free path λ, which isn't calculated. Correlations that make electrons heavier are left out.", "These are the figures of the magnetic order that is given, and can change much with that order.", "The remaining notes are on the crystal's structure and ground state.", "r²SCAN puts the magnetic metals Cr, Fe and Co too low in energy beside many of their compounds, so one that has been made can seem unstable, most of all where that element is among its competing phases.", "r²SCAN can give a metal moments that are too large, or that the real one lacks, and can choose the wrong order."], "values": {"plasma_frequency_eV": 3.65, "rms_fermi_velocity_1e5_m_per_s": 2.83, "resistivity_times_mean_free_path_1e-16_ohm_m2": 12.4, "lowest_plasma_frequency_eV": 2.39, "highest_plasma_frequency_eV": 4.13, "resistivity_times_mean_free_path_along_best_axis_1e-16_ohm_m2": 9.75, "resistivity_times_mean_free_path_along_worst_axis_1e-16_ohm_m2": 27.6, "spin_polarisation_of_current_percent": 14}, "structure": {"cell": {"a": 3.484, "c": 14.738}, "sites": [["W", "2a", 0, 0, 0], ["Co", "2b", 0, 0, 0.5], ["Co", "4e", 0, 0, 0.2524], ["Ni", "8g", 0, 0.5, 0.1262]], "relaxed_in": "r²SCAN", "starting_structure": "a calculated one from the Alexandria database"}, "ground_state": {"method": "r²SCAN", "program": "dft", "energy_above_hull_meV_per_atom": 90, "magnetic_order": "ferromagnetic"}, "notes_on_the_results": {"notes": ["The plasma frequency is 4.13 eV in the ab plane and 2.39 along c, with a root mean square of 3.65.", "The resistivity times λ is 9.75 × 10⁻¹⁶ Ω m² in the ab plane and 27.6 along c, with a harmonic mean of 12.4.", "The mean plasma frequency is 2.75 eV for the majority spin and 2.39 eV for the minority spin, which add in squares. In these sums the two spins have 0.18 and 0.53 states per eV and atom, with root-mean-square velocities of 4.26 and 2.14 × 10⁵ m/s. With one relaxation time, the current's spin polarisation is 14%, in favour of the majority spin."]}, "run_times": {"this_property": ["r²SCAN single point with band energies, 10 runs (8 atoms, 1,125 k-points, spin-polarised): from 13 s (bands at 460 k-points) to 42 s (bands at 262 k-points) on 16 vCPUs, summing to 3.8 min.", "BoltzTraP2, band interpolation and Boltzmann transport, 4 runs (8 atoms, 13 bands): from 10 s (87 irreducible k-points) to 26 s (1,380 irreducible k-points) on 4 vCPUs (AMD EPYC), summing to 59 s.", "Together these used 64 vCPU-minutes."]}}